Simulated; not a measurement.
{"formula": "GdIrSi", "space_group": "Pnma", "property": "Mössbauer parameters", "of": {"nucleus": "193Ir"}, "method": {"name": "r²SCAN", "program": "dft", "known_error": "These runs use the DFT code's usual PAW data, as the ground state did."}, "notes": ["The hyperfine field rests on the calculated magnetic order, leaves out its orbital and dipolar parts, which can be as large, and isn't given as a value. It has hardly been tested at this nucleus, and may be several times off.", "Spin–orbit coupling is left out, which can move the gradients at and beside Gd and Ir. In our tests it moved some heavy elements' by next to nothing, and Bi's in Bi₂Se₃ by over half.", "The gradients are those of the magnetic state, whose order, uneven filling of the orbitals or slight distortion can give a site a gradient or an asymmetry that the structure's symmetry forbids.", "Where the asymmetry is near 1, the signs and Vzz's axis say little.", "The remaining notes are on the crystal's structure and ground state.", "r²SCAN can choose the wrong magnetic order in a metal."], "caution": "The crystal's structure or ground state is in some doubt; see the notes after the results.", "values": {"sites": {"Ir": {"isomer_shift_mm_per_s": 0.42, "quadrupole_splitting_mm_per_s": -2.24, "Vzz_1e21_V_per_m2": -12.7, "asymmetry": 0.96, "Vzz_axis": "at 69° to its shortest bond (to Si)", "contact_hyperfine_field_T": null}}}, "structure": {"cell": {"a": 7.021, "b": 4.288, "c": 7.24}, "sites": [["Gd", "4c", 0.0077, 0.25, 0.1808], ["Ir", "4c", 0.3498, 0.25, 0.9298], ["Si", "4c", 0.1962, 0.25, 0.61]], "relaxed_in": "r²SCAN", "starting_structure": "a calculated one from the Open Quantum Materials Database"}, "ground_state": {"method": "r²SCAN", "program": "dft", "energy_above_hull_meV_per_atom": 10, "magnetic_order": "ferromagnetic", "kind_of_order_is_decided_in_this_method": false}, "notes_on_the_results": {"notes": ["The parameters are for atoms at rest. Velocities are for the γ ray of 73 keV. The splitting has the sign of eQVzz, for the ground level's tabulated quadrupole moment Q of +751 mb (Stone, IAEA, INDC(NDS)-0833, 2021).", "At Ir the calculation gives a contact hyperfine field of −31.4 T, counted as positive along the crystal's net spin moment.", "By Löwdin's projections in the DFT code, Ir's d orbitals hold 8.04 electrons, and dxy + dx²−y² − (dxz + dyz)/2 − dz² is −0.04, with z along the axis of Vzz. These counts move charge from anions to cations, so they compare only between sites with like neighbours, and to about 0.03 electron. A positive imbalance makes Vzz more positive, but uneven p orbitals, which aren't counted, often outweigh it.", "The isomer shift is against Ir metal, from the density at the nucleus by a straight line that is fitted to the measured shifts of 7 sites. So few sites make the known error itself unsure, and five of them are complex ions, which we calculated in salts of our own choice.", "The remaining notes are on the crystal's structure and ground state.", "Learned potentials relaxed some other structures of this formula and put them higher, and DFT didn't calculate them, so one may still be lower.", "The magnetic order is undecided, since the lowest states are too close to rank with confidence."]}, "run_times": {"this_property": ["r²SCAN single point with electric field gradients (12 atoms, 882 k-points, spin-polarised): 2.2 min on 16 vCPUs (Intel Xeon).", "r²SCAN single point with electric field gradients on a coarser k-mesh as a check (12 atoms, 400 k-points, spin-polarised): 2.4 min on 4 vCPUs (Intel Xeon).", "r²SCAN single point (12 atoms, 432 k-points, spin-polarised): 61 s on 16 vCPUs (AMD EPYC).", "Together these used 62 vCPU-minutes."]}}